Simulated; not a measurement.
{"formula": "CuFeS2", "space_group": "I-42d", "property": "a calculation that gave no result", "of": "the optical frequencies, with the atoms that move in each", "method": {"name": "lattice dynamics at Γ, starting from the crystal as relaxed in LAK", "program": "VASP 6.6.1", "in_general": "The harmonic frequencies at the zone centre of the primitive cell are calculated in the ground state's own method and magnetic order, for a metal or an insulator. They leave out the longitudinal shift, anharmonicity and the rest of the zone, so they can't show that a crystal is stable. Against 15 or more crystals' measurements, r²SCAN's and HSE06's highest frequency was typically 2 or 3% off, more if soft. Our DFT code gives the force constants, or VASP the forces on displaced atoms, from which our own scripts take them. The scripts impose the crystal's symmetry and the acoustic sum rule, and find the modes."}, "notes": ["Its times may leave out other runs that it had begun."], "structure": {"cell": {"a": 5.368, "c": 10.642}, "sites": [["Cu", "4a", 0, 0, 0], ["Fe", "4b", 0, 0, 0.5], ["S", "8d", 0.2568, 0.25, 0.125]], "relaxed_in": "LAK", "starting_structure": "a measured one from the Crystallography Open Database"}, "notes_on_the_results": {"notes": ["VASP's forces in the displaced cells contradict one another, since two force constants that have to be equal differ by 1.3 eV/Å²."]}, "run_times": {"this_calculation": ["VASP, LAK forces in one displaced cell for Γ phonons, 7 runs (8 atoms, 147 k-points, spin-polarised): 4.3 to 8.7 min each on 16 vCPUs, summing to 42 min."]}}